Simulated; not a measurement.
{"formula": "TiTa5Ir2", "space_group": "P-4m2", "property": "phonon-limited electrical resistivity", "method": {"name": "Harmonic phonons and their coupling to the electrons by linear response in r²SCAN, without spin–orbit coupling, and then the Boltzmann equation, whose result our own script scales to the converged plasma energy", "program": "dft", "known_error": "In our tests it gave 0.35 to 1.6 times the measured resistivities of 37 compounds, and typically 0.85 times."}, "notes": ["Its metals are perfectly ordered here, and a real alloy of them may not be. The resistivity is the ordered model's. Scattering by disorder is left out, and can far outweigh the phonons', so the disordered alloy's may be many times higher.", "The mesh of phonons stands for a supercell 15 Å wide. The electrons' smearing of 0.4 eV, with which the phonons were calculated, can hide a weak charge-density wave. For the sums over the Fermi surface, the phonons and their coupling were interpolated onto a much denser mesh.", "The resistivity that is given without an axis is the inverse of the conductivity's mean over directions, the mean free path is a mean too, and the plasma energy a root mean square.", "Spin–orbit coupling is left out, which may matter with Ta and Ir.", "In our tests on 20 superconductors, λ in r²SCAN was typically 1.5 times the value inferred from experiment."], "caution": "Some of these results are doubtful; see the notes after them.", "values": {"resistivity_300K_microohm_cm": 24, "resistivity_by_axis_300K_microohm_cm": {"a": 25, "c": 22}, "resistivity_rise_300K_percent_per_K": 0.37, "resistivity_77K_microohm_cm": 3.6, "resistivity_of_8nm_wire_along_best_of_three_axes_300K_microohm_cm": 33, "current_weighted_mean_free_path_300K_nm": 7.4, "drude_lifetime_300K_fs": 14, "electronic_thermal_conductivity_by_wiedemann_franz_300K_W_per_m_K": 30, "plasma_energy_eV": 3.9, "plasma_energy_by_axis_eV": {"a": 3.8, "c": 4.1}, "root_mean_square_fermi_speed_1e6_m_per_s": 0.42, "states_of_both_spins_at_fermi_level_per_eV_per_atom": 0.55, "electron_phonon_coupling_lambda": 0.35, "transport_electron_phonon_coupling": 0.38, "phonon_energy_below_which_half_of_the_transport_coupling_lies_meV": 17, "phonon_energy_below_which_half_of_the_resistivity_at_77K_lies_meV": 16}, "structure": {"cell": {"a": 5.128, "c": 5.084}, "sites": [["Ti", "1a", 0, 0, 0], ["Ta", "1d", 0, 0, 0.5], ["Ta", "4k", 0.2501, 0.5, 0.2471], ["Ir", "2g", 0, 0.5, 0.749]], "relaxed_in": "r²SCAN", "starting_structure": "a calculated one from the Open Quantum Materials Database"}, "ground_state": {"method": "r²SCAN", "program": "dft", "energy_above_hull_meV_per_atom": 0, "magnetic_order": "none"}, "notes_on_the_results": {"notes": ["The density of states is averaged over much less than 0.1 eV, and a mean over that range differs from it.", "In μΩ cm, the resistivity is 1207 times the transport coupling, λ_tr, over the square of the plasma energy in eV, times 0.95 for how fully 300 K excites the phonons, and times 0.84 for the rest: the current favours the states that scatter least, and the bands change within kT of the Fermi level. The rise with temperature and the value at 77 K are by Ziman's formula, which at 77 K lay 10 to 80% above the full Boltzmann equation in our tests.", "The wire is a square one along c, the best of three directions at right angles, whose walls scatter every electron diffusely. Wires in other directions may differ: in our two tests on cubic metals, they gave up to 7% more in NiAl, and about twice as much in ReO₃.", "The mean free path isn't scaled to the converged plasma energy, and its convergence with the mesh for the Fermi surface wasn't checked. With an eighth of the points on the mesh for the Fermi surface, the resistivity comes out within 1%, and the wire's differs by under 1%. The density of states on the mesh for the Fermi surface is 8% above the converged one, so λ is probably about as much too high. The figure that is given for the states at the Fermi level is the converged one, and not the mesh's. There were 2 runs, in which the phonons' mesh, the k-points and the Fermi surface's mesh stood for supercells of the following widths. At 15, 31 and 81 Å, the Fermi surface wasn't well resolved, and λ was 0.35. The run at 15, 31 and 112 Å gave this result. The phonons' own mesh wasn't refined. The phonons were calculated directly at none of the wavevectors that would double the primitive cell, so an instability there could be missed."]}, "run_times": {"this_property": ["r²SCAN single point, 2 runs (8 atoms): 11 s (5×5×5 k-mesh) and 31 s (640 k-points) on 4 vCPUs (Intel Xeon).", "r²SCAN relaxation (8 atoms, 250 k-points, 3 steps): 29 s on 4 vCPUs (Intel Xeon).", "r²SCAN DFPT electron–phonon coupling with its ground state, Boltzmann resistivity and Eliashberg equations, 2 runs (8 atoms, 6×6×6 k-mesh, 3×3×3 q-mesh): 12 min (16×16×16 fine k- and q-mesh) and 17 min (22×22×22 fine k- and q-mesh) on 60 vCPUs (Intel Xeon).", "Together these used 29 vCPU-hours."]}}